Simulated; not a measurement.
{"material": "amorphous Zn₃₆In₂₄Sn₂₂Mg₁₈ oxide", "nominal_atomic_percent": {"In": 10.26, "Mg": 7.69, "O": 57.26, "Sn": 9.4, "Zn": 15.38}, "how_its_cells_were_made": "The learned potential PET-MAD-S 1.6 cooled 6 melts of about 98 atoms (starting temperature 3200 to 3900 K) at 70 to 230 K/ps, with its pressure corrected to DFT's, to 45% of their starting temperature, and then to 300 K in a few ps. VASP, in r²SCAN+rVV10 without spin, then relaxed each glass's atoms and volume at 0 K. Springs kept the hot anions from pairing. So fast a quench leaves more disorder than a real glass has, and the composition may really crystallise or unmix.", "cells": 6, "density": {"method": "The volume that VASP's r²SCAN+rVV10 gave after the learned potential's quench.", "known_error": "It was 4% from the measured density (root mean square) in 45 oxide glasses and dense films.", "g_per_cm3": 5.81}, "thermal_conductivity": {"method": "Calculated by the harmonic theory of Allen and Feldman, in r²SCAN+rVV10 without spin, by our plane-wave PAW DFT code. That relaxed each cell's atoms again at its volume, to 0.003 eV/Å, and found its force constants by perturbation theory, at 500 eV and Γ. They were interpolated to 4×4×4 wavevectors, with the long-ranged forces of the Born charges. A mode's diffusivity sums its couplings to the others by the heat flux, and we gave that sum's delta function a Gaussian's standard deviation of 1 to 1.1 meV, which is four spacings of the lower half of the modes. The modes have Bose–Einstein statistics, and the structure is frozen at every temperature. Anharmonicity, the long free paths of sound waves, any electrons' heat and a film's interfaces are left out.", "known_error": "It usually reads low, and it failed its check on films. For about 55 bulk oxide glasses at room temperature, it gave a median 0.8 of the measured value, and 0.65 to 1.1 for eight in ten. About a quarter of those were measured as diffusivities, which we multiplied by our own heat capacities. For 19 oxide and nitride films the median was 0.8 too, but that range was 0.5 to 1.6, and it predicted the changes between one laboratory's films no better than assuming none. In–Zn and In–Ga–Zn oxides read 0.45 to 0.75, and no oxide of Hf or Zr could be checked. Other temperatures are nearly unchecked, and the cold values can be much lower still, as Si₃N₄'s was at 100 K.", "numerical_tests": "In tests on three to fourteen oxide cells each, other k-points, a higher cutoff or HSE06 moved the value at 300 K by under 2%. Twice the atoms moved Al₂O₃'s by 2%, and SiO₂'s by −1 ± 8%. VASP's force constants, with our own sum, agreed within 3% in two cells.", "cautions": ["Some of these results are doubtful; see the notes after them."], "at_300_k_w_per_m_k": 0.784, "its_standard_error_over_the_cells": 0.009, "by_cell_at_300_k_w_per_m_k": {"1": 0.771, "2": 0.794, "3": 0.823, "4": 0.774, "5": 0.772, "6": 0.768}, "thermal_diffusivity_at_300_k_mm2_per_s": 0.305, "by_temperature_w_per_m_k": {"100 K": 0.432, "150 K": 0.572, "200 K": 0.67, "250 K": 0.737, "300 K": 0.784, "400 K": 0.84, "500 K": 0.871, "600 K": 0.889}, "notes_on_the_results": {"cautions": ["In cell 2, the Bragg reflections are near or over our limit for a glass, so there may be some crystalline order."]}}, "minimum_thermal_conductivity": {"method": "Cahill and Pohl's formula, for comparison, with the speeds of sound from Voigt's averages of VASP's r²SCAN+rVV10 elastic constants. For those a learned potential proposed how the ions follow a strain.", "known_error": "For about 75 oxides and nitrides, the value at 300 K was a median 1.0 times the measured one, and 0.7 to 1.6 for eight in ten. Such cells' Young's moduli average about a fifth under the measured ones, so the speeds are probably a tenth low.", "longitudinal_and_transverse_speeds_km_per_s": [5.12, 2.62], "at_300_k_w_per_m_k": 0.95, "at_high_temperature_w_per_m_k": 1.1}, "thermodynamics": {"method": "Our harmonic sums over the same r²SCAN+rVV10 modes of our DFT code, at constant volume.", "known_error": "They weren't checked against measurements. They leave out anharmonicity, expansion, the glass transition and the configurational entropy.", "heat_capacity_j_per_g_k": {"100 K": 0.193, "150 K": 0.284, "200 K": 0.355, "250 K": 0.406, "300 K": 0.443, "400 K": 0.488, "500 K": 0.513, "600 K": 0.528}, "vibrational_entropy_at_300_k_j_per_k_and_mole_of_atoms": 21.3, "zero_point_energy_mev_per_atom": 63.1}, "vibrations": {"method": "Our sums over the same harmonic r²SCAN+rVV10 modes and Allen–Feldman diffusivities of our DFT code, with the cells pooled. A participation ratio is 1 where all atoms share a mode's energy equally.", "known_error": "They weren't checked against measurements. In four cells of various glasses, VASP's wavenumbers agreed within about 5 cm⁻¹ (root mean square). So small a cell describes the lowest band poorly, and overstates a localised mode's participation ratio.", "columns": ["per cent of the modes", "their mean diffusivity in mm²/s", "per cent of the conductivity at 300 K", "their mean participation ratio at Γ", "per cent of the infrared intensity at Γ, by the Born charges of every cell"], "by_wavenumber_per_cm": {"0 to 50": [1.7, 0.89, 6.5, 0.19, 0.2], "50 to 100": [8.7, 0.468, 16.9, 0.28, 1.3], "100 to 150": [11.6, 0.39, 18.5, 0.3, 2.1], "150 to 200": [9.6, 0.352, 13.4, 0.36, 4.0], "200 to 250": [8.1, 0.286, 8.9, 0.38, 4.8], "250 to 300": [7.1, 0.217, 5.7, 0.35, 6.8], "300 to 350": [7.2, 0.202, 5.0, 0.29, 11.2], "350 to 400": [7.4, 0.217, 5.2, 0.3, 14.3], "400 to 450": [6.9, 0.244, 5.1, 0.29, 15.8], "450 to 500": [6.8, 0.244, 4.6, 0.27, 12.7], "500 to 550": [6.8, 0.231, 4.0, 0.26, 9.2], "550 to 600": [5.8, 0.216, 2.9, 0.22, 7.2], "600 to 650": [5.1, 0.184, 2.0, 0.18, 5.1], "650 to 700": [4.6, 0.138, 1.2, 0.12, 3.3], "700 to 750": [1.8, 0.078, 0.2, 0.06, 1.6], "750 to 800": [0.6, 0.016, 0.0, 0.02, 0.5], "800 to 850": [0.1, 0.013, 0.0, 0.02, 0.1]}}, "dielectric_response": {"method": "Perturbation theory in r²SCAN+rVV10 by our DFT code, on a shifted 2×2×2 mesh, with the ions' part from the harmonic modes at Γ. One soft mode can dominate that part in a cell, so these are medians over every cell.", "known_error": "These weren't themselves checked against measurements. In 356 oxide cells both constants were a median 2% above those of a method in VASP, whose static constant erred by about 25% against measured oxides. That one was 1.6 to 1.8 times too high for five of nine films with much La or Zr, and only 0.4 to 0.6 of the four highest measured constants, those of Nb₂O₅, SrTa₂O₆, LaLuO₃ and a bismuth borate.", "electronic_dielectric_constant": 4.06, "static_dielectric_constant": 14.1, "mean_born_charges_e": {"In": 3.19, "Mg": 2.07, "O": -2.05, "Sn": 3.88, "Zn": 2.1}}, "notes_on_the_results": {"remarks": ["1 of the 6 melts showed Bragg peaks at first, and ended amorphous only when cooled again, faster."]}, "run_times": ["r²SCAN+rVV10 relaxation, perturbation theory with a field and Allen–Feldman sums in our DFT code, 6 runs (96 to 101 atoms): 501 to 1,101 s each on 16 vCPUs (AMD EPYC)."]}